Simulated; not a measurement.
{"formula": "LaNiZn4", "space_group": "P-6m2", "property": "optical response and colour of a metal", "method": {"name": "r²SCAN", "program": "dft", "known_error": "In our tests on 21 metals, its reflectance near 633 nm missed the measured one by 4 percentage points in the median, but by 19 to 28 in copper, TiN and AuAl₂, and in an earlier test by 38 in VN."}, "notes": ["The spectrum is that of independent particles, without local fields or spin–orbit coupling. The free electrons' damping isn't calculated, but taken as 0.1 eV. The transitions between bands are smeared by 0.1 eV, and their lifetimes, which would smooth peaks and dips, are left out.", "A reflectance is a flat surface's at normal incidence, and the colour is that of its mirror reflection in daylight. They and ε are means over polarisations. The film is free-standing and has that mean ε, and the sunlight is AM1.5G. The sphere is far smaller than the wavelength, and a value for a range is a mean over photon energy. The dip is the lowest clear local minimum from 390 to 750 nm, and its place is only rough.", "r²SCAN misplaces the f levels of La, so the transitions from or to them are unreliable.", "The lowest plasmon is taken as the first energy at which ε₁ rises through zero with an ε₂ under 2, or under 5 if that zero is sharp. The strongest peak of energy loss can lie far higher. Over 8 eV ε₁ often grazes zero, so the plasmon can be many eV wide, and another zero could have counted. Its energy hasn't been tested against measurement."], "structure": {"cell": {"a": 5.288, "c": 4.197}, "sites": [["La", "1a", 0, 0, 0], ["Ni", "1c", "1/3", "2/3", 0], ["Zn", "1e", "2/3", "1/3", 0], ["Zn", "3k", 0.4955, 0.5045, 0.5]], "relaxed_in": "r²SCAN", "starting_structure": "a calculated one from the Materials Project"}, "values": {"unscreened_plasma_energy_of_free_electrons_eV": 4.62, "least_unscreened_plasma_energy_over_polarisations_eV": 4.33, "polarisation_of_plasmon_and_onset": "along c", "lowest_plasmon_eV": 12.25, "interband_onset_eV": null, "reflectance_percent": {"450 nm": 55, "550 nm": 57, "633 nm": 53, "650 nm": 54}, "permittivity_at_633_nm": {"ε1": -1.3, "ε2": 17}, "dip_in_reflectance": {"wavelength_nm": 600, "reflectance_percent": 50}, "interband_ε2": {"0.5 eV": 102, "0.75 eV": 53, "1 eV": 29, "1.25 eV": 22, "1.5 eV": 18, "2 eV": 16, "3 eV": 11, "5 eV": 7.0}, "plasmonic_quality_−ε1/ε2_at_633_nm": 0.08, "colour_CIELAB": {"L*": 79, "a*": -5, "b*": 0, "C*": 5}, "sunlight_absorbed_by_an_opaque_piece_percent": 37, "daylight_through_a_10_nm_film_percent": 23, "width_of_hyperbolic_range_eV": 0.0, "absorption_of_a_small_sphere_in_water_um2_per_um3": {"400 to 700 nm": 17, "700 to 1350 nm": 6.1}, "mean_interband_ε2_from_800_to_2500_nm": 40}, "ground_state": {"method": "r²SCAN", "program": "dft", "energy_above_hull_meV_per_atom": 13, "magnetic_order": "none"}, "notes_on_the_results": {"notes": ["The free electrons' plasma energy is 4.62 eV (4.3 across c and 5.2 along c). The plasmon is given for light polarised along c, where the crystal conducts best. That polarisation's ε₁ first rises through zero at 2.05 eV, but with an ε₂ of 16 that is too damped to count as a plasmon. The lowest zero that is sharp, or has little loss, is the plasmon at 12.25 eV.", "Up to 8 eV, the mean ε₂ of the transitions between bands has local peaks of 22 at 2.3 eV and 14 at 4.0 eV. For light polarised along c, the ε₂ of the transitions between bands is already over 1 at 0.3 eV, the lowest energy that is looked at, so no onset is given. A clear window, in which it stays under 1 just above the plasmon, is looked for only where the plasmon lies under 5 eV.", "Between 0.5 and 5 eV, a small sphere of it in water absorbs with its most prominent peak at 3.21 eV, where its cross-section for each volume is 38 μm² per μm³ and ε is −3.1 + 5.9i for the polarisation that absorbs most. By 5 eV that cross-section has risen further, to 76. The sphere's plasmon needs ε₁ near −3.5 and a small ε₂.", "From 1.72 eV to 1.91 eV, ε₁ is negative for one polarisation and positive for another, and that is the widest of several such stretches. But to count as hyperbolic it has to be larger in size than ε₂ in both, and no such range is 0.05 eV wide. Within that stretch it comes nearest at 1.80 eV, where ε is 0.98 + 18i across c and −8.8 + 16i along c."]}, "run_times": {"this_property": ["r²SCAN single point with independent-particle optics (6 atoms, 704 k-points, 48 empty bands, k·p interpolation between the k-points): 10 min on 4 vCPUs (AMD EPYC)."]}}